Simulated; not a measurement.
{"formula": "YMg2Ni9", "space_group": "R-3m", "property": "magnetic moments under pressure", "method": {"name": "r²SCAN, from cells of slightly less and more volume with the shape and atoms relaxed, at 0 K", "program": "dft", "known_error": "In our tests of r²SCAN on three strongly magnetic metals, the net moment's fall with pressure was within 12% of the measured one in two of them, but three times too small in YFe₂, and in 29 crystals whose d ln m/d ln V was 1 or more, another meta-GGA found no magnetic order in half, and typically differed by a factor of two in the rest."}, "caution": "The crystal's structure or ground state is in some doubt; see the notes after the results.", "structure": {"cell": {"a": 4.809, "c": 23.393}, "sites": [["Y", "3a", 0, 0, 0], ["Mg", "6c", 0, 0, 0.144], ["Ni", "3b", 0, 0, 0.5], ["Ni", "6c", 0, 0, 0.3337], ["Ni", "18h", 0.1654, 0.8346, 0.2492]], "relaxed_in": "r²SCAN", "starting_structure": "a calculated one from the Materials Cloud three-dimensional crystals database, as copied in the data set Massive Atomic Diversity"}, "values": {"log_moment_slope_with_log_volume": 1.4, "hydrostatic_bulk_modulus_GPa": 148}, "ground_state": {"method": "r²SCAN", "program": "dft", "energy_above_hull_meV_per_atom": 0, "magnetic_order": "ferromagnetic"}, "notes_on_the_results": {"notes": ["With 2% less and more volume (steps of 0.02 in ln V), and the shape and atoms relaxed, in the same magnetic order, the pressure changes by +3.10 and −2.83 GPa, which is a bulk modulus of 148 GPa. Each 1% of volume changes a by 0.34% and c by 0.31%.", "The integral of the spin density's size, which is 0.38 μB per atom, changes by −2.77% when squeezed and by +2.85% when stretched, so d ln m/d ln V is 1.40. The net moment changes by −0.065 and +0.068 μB per formula unit.", "The remaining notes are on the crystal's structure and ground state.", "DFT often gives a metal weak moments that the real one lacks, so this one's may not be real."]}, "run_times": {"this_property": ["r²SCAN relaxation in a fixed cell, 5 runs (12 atoms, 700 k-points, spin-polarised): from 23 s (2 steps) to 39 s (4 steps) on 16 vCPUs (AMD EPYC), summing to 2.6 min."]}}